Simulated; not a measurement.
{"formula": "Yb2Zn17", "space_group": "R-3m", "property": "plasma frequency and Fermi velocity", "method": {"name": "r²SCAN", "program": "The DFT code and BoltzTraP2 26.3.1", "known_error": "In our tests on 28 metals, its plasma frequencies missed the measured ones by 13% in the median and were mostly too high, most of all in the magnets Fe and FeSn, at 1.7 and 2.6 times the measured."}, "notes": ["BoltzTraP2 interpolated the bands from 3984 irreducible k-points. The sums over the Fermi surface are at 300 K, without spin–orbit coupling. The plasma frequency is Drude's, unscreened. All electrons are taken to have one mean free path λ, which isn't calculated. Correlations that make electrons heavier are left out.", "The remaining notes are on the crystal's structure and ground state.", "r²SCAN binds trivalent Yb too weakly, by about 0.6 eV for each Yb atom beyond its usual error, and divalent YbCl₂ by 0.4, in our tests against measurement. It also puts Yb's filled 4f levels too high, which narrows the gap of a compound of divalent Yb or closes it."], "caution": "The crystal's structure or ground state is in some doubt; see the notes after the results.", "values": {"plasma_frequency_eV": 3.92, "rms_fermi_velocity_1e5_m_per_s": 4.53, "resistivity_times_mean_free_path_1e-16_ohm_m2": 15.7, "lowest_plasma_frequency_eV": 3.9, "highest_plasma_frequency_eV": 3.96, "resistivity_times_mean_free_path_along_best_axis_1e-16_ohm_m2": 15.1, "resistivity_times_mean_free_path_along_worst_axis_1e-16_ohm_m2": 16.0}, "structure": {"cell": {"a": 8.869, "c": 12.977}, "sites": [["Yb", "6c", 0, 0, 0.3368], ["Zn", "6c", 0, 0, 0.1001], ["Zn", "9d", 0.5, 0, 0.5], ["Zn", "18f", 0.2975, 0, 0], ["Zn", "18h", 0.1626, 0.8374, 0.4862]], "relaxed_in": "r²SCAN", "starting_structure": "a measured one from the Crystallography Open Database"}, "ground_state": {"method": "r²SCAN", "program": "dft", "energy_above_hull_meV_per_atom": 0, "magnetic_order": "none"}, "notes_on_the_results": {"notes": ["The plasma frequency is 3.90 eV in the ab plane and 3.96 along c, with a root mean square of 3.92. On their own k-mesh, these sums have 0.45 states per eV and atom at the Fermi level.", "The resistivity times λ is 16.0 × 10⁻¹⁶ Ω m² in the ab plane and 15.1 along c, with a harmonic mean of 15.7.", "The remaining notes are on the crystal's structure and ground state.", "Its volume ends 5% smaller than in the measured structure from which it began, which is beyond the usual error.", "Spin–orbit coupling takes the ground state's density of states at the Fermi level from 0.45 to 0.63 per eV per atom. So large a change may come from a sharp peak, and is then unreliable."]}, "run_times": {"this_property": ["r²SCAN single point with band energies, 15 runs (19 atoms, 175 k-points): from 11 s (bands at 44 k-points) to 2.1 min (bands at 996 k-points) on 16 vCPUs (AMD EPYC), summing to 17 min.", "BoltzTraP2, band interpolation and Boltzmann transport, 5 runs (19 atoms, 20 bands): from 7 s (44 irreducible k-points) to 27 s (1,572 irreducible k-points) on 4 vCPUs (AMD EPYC), summing to 67 s.", "BoltzTraP2, band interpolation and Boltzmann transport (19 atoms, 20 bands, 3,984 irreducible k-points): 80 s on 32 vCPUs (Intel Xeon).", "Together these used 5.4 vCPU-hours."]}}